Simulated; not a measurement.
{"material": "amorphous SiO₂/largely crystalline HfO₂ with an oxide layer of 75% Ti and 25% Sn", "family": "dipole layers between amorphous silica and largely crystalline hafnia", "design": {"dopant": "Sn", "codopant": "Ti", "share": 75}, "added_cations_1e14_per_cm2": {"Sn": 1.81, "Ti": 5.44}, "method": "Learned potentials made this structure. NEP89 quenched the two films, and PET-MAD relaxed them, and then, with every mass set to 25 u, melted the middle of the stack at 5000 K, held it at 3200 K for 4.5 ps, cooled it to 1400 K in 9 ps and then to 100 K, and relaxed it. r²SCAN at 500 eV (PAW, Γ point, dipole correction) then relaxed it for up to 12 steps, towards 0.12 eV/Å. Atoms tagged 0 stayed where the potentials put them, and those tagged 2 moved as one body. The undoped stacks' and crystalline oxides' values were calculated beforehand in the DFT code, with the same PAW files. A threshold shift is the vacuum step of a blank, which is the same stack with a layer of HfO₂, less this stack's.", "check_against_measurements": "This method missed its check: for six elements, differences between mean shifts were 0.32 V off, where 0.25 was allowed and predicting no change gives 0.44. That supports a large change's direction, and not its size. The other quantities are unchecked. No measured shift was compared for Sn. Measured with Ti alone, in other stacks: about +0.25 V for 1 nm of its oxide (Maeng et al., Applied Physics Letters 96, 082905, 2010).", "limits": "There is no silicon channel, gate metal or fixed charge, and the layer was put at the interface by hand. The potentials have no explicit long-range electrostatics. PET-MAD's energies favour large dipoles more than r²SCAN's do, so it probably exaggerates differences between layers. The slab's free faces can set its gap. The melt's height is fixed by an assumed volume for each oxide, which the added thickness mostly repeats.", "note": "This is one small glass. Its step scatters from glass to glass by 0.6 to 1.2 V, depending on the layer, so only the mean of many is a prediction. A state's shares are as the DFT code divides it among the atoms, and another division would give other shares.", "zero_of_the_shifts": "The blank only adds HfO₂ to HfO₂, which should shift nothing, yet its vacuum step lies 0.26 ± 0.05 V from that of the stack with no layer, for an unknown cause. So the zero of these shifts is unsure by about that much, and those from the blank were mostly more negative than the measured ones. This layer's mean shift is negative from the blank and positive from the stack with no layer, so the calculation doesn't show which way it moves a threshold.", "threshold_shift_of_all_cells_V": {"mean": -0.15, "standard_error": 0.065, "cells": 123, "mean_from_the_stack_with_no_layer": 0.126}, "r2SCAN": {"vacuum_step_hafnia_less_silica_eV": -1.502, "slab_gap_eV": 2.738, "highest_filled_state_shares": {"Si": 0.0, "O": 0.95, "Hf": 0.04, "Ti": 0.01, "Sn": 0.0}, "lowest_empty_state_shares": {"Si": 0.01, "O": 0.24, "Hf": 0.01, "Ti": 0.69, "Sn": 0.04}, "threshold_shift_V": 0.65, "largest_force_left_eV_per_angstrom": 0.096, "dopants": {"Sn": {"effective_coordination_number": 4.36, "oxygen_bond_angstrom": 1.981, "share_of_its_oxygens_on_Si": 0.67, "share_of_its_oxygens_on_Hf": 0.11}, "Ti": {"effective_coordination_number": 4.43, "oxygen_bond_angstrom": 1.873, "share_of_its_oxygens_on_Si": 0.27, "share_of_its_oxygens_on_Hf": 0.65}}, "Si_O_Si_bridges": 41, "oxygens_on_one_Si": 14, "O_O_bonds": 0}, "structure_from_the_learned_potentials": {"cell_angstrom": [10.5, 10.5, 29.0], "elements": "Si O Si O O O O O O Si O O O O Si Si O Si O Si O O O O Si O Si Si O O Si O O Si Si Si O O O Si O Si O O O Si Si Si Si O O O O O O O O O O O Si Si O O Si O O Si O O O O O O O Hf Hf O O Hf O O O Hf O O Hf O Hf O O Hf O Hf O O Hf Hf O O Hf O O Hf O O O O Hf Hf Hf O O O O O Hf O Hf O O O O O O O O Hf Hf O O O Hf Hf Hf O O O O O O Hf Hf O Ti O O O O O O Ti Ti O Ti Ti O O O O O Sn O O O Sn Ti O", "tags": "000101000011010100011110011110011111011001010010000110010001110111100011112121111121212121212111112212112121222211122122222112111221221212221222111111111111111111111111", "positions_angstrom": [[9.522, 5.212, 6.487], [1.116, 10.161, 7.697], [8.882, 2.516, 6.48], [10.336, 9.84, 18.253], [2.77, 6.05, 5.654], [8.795, 0.877, 10.776], [8.828, 3.955, 5.703], [6.67, 3.954, 9.053], [2.35, 8.626, 5.772], [1.227, 9.735, 6.108], [6.633, 9.902, 10.373], [9.725, 6.521, 10.545], [7.623, 1.512, 6.213], [4.576, 8.276, 10.136], [9.323, 7.994, 6.427], [3.229, 4.409, 9.256], [2.025, 3.406, 5.392], [4.542, 7.228, 8.938], [2.175, 1.933, 7.443], [4.39, 6.853, 15.905], [9.806, 0.427, 13.232], [0.543, 1.809, 9.342], [3.464, 4.389, 12.657], [5.944, 7.46, 8.119], [6.15, 8.318, 6.739], [4.746, 2.208, 13.377], [10.011, 6.402, 12.168], [10.053, 7.813, 9.564], [2.79, 0.431, 9.634], [8.635, 5.38, 7.854], [1.447, 2.0, 5.985], [4.372, 10.359, 11.64], [6.19, 2.198, 11.038], [5.4, 9.212, 11.145], [0.37, 3.191, 10.205], [2.922, 0.442, 11.25], [1.71, 0.561, 5.265], [4.224, 3.166, 9.577], [1.45, 1.492, 16.689], [3.375, 7.465, 6.223], [9.518, 6.581, 5.644], [9.483, 1.538, 12.108], [7.717, 8.217, 6.319], [4.079, 5.783, 9.616], [3.365, 7.484, 7.848], [2.111, 4.739, 6.368], [1.403, 8.448, 11.652], [8.258, 4.146, 8.83], [6.875, 0.624, 7.379], [3.033, 4.495, 7.664], [9.944, 7.774, 7.933], [8.366, 2.559, 12.74], [0.192, 2.549, 11.707], [5.924, 9.937, 6.831], [8.842, 2.826, 8.078], [9.002, 8.9, 10.088], [4.935, 7.755, 5.768], [0.576, 4.932, 6.867], [10.242, 9.147, 5.738], [2.764, 1.941, 11.793], [8.133, 10.214, 9.86], [5.761, 2.66, 9.541], [5.98, 1.523, 8.371], [1.049, 8.242, 10.064], [3.288, 2.824, 13.043], [9.434, 4.009, 10.022], [2.674, 7.556, 12.106], [1.67, 0.915, 8.595], [10.326, 1.927, 6.108], [8.086, 10.448, 8.224], [1.739, 4.121, 9.958], [1.75, 10.007, 11.884], [5.095, 9.079, 19.202], [8.169, 4.674, 16.158], [1.319, 4.791, 23.731], [9.9, 2.647, 19.632], [8.324, 6.236, 22.201], [6.774, 3.646, 14.149], [6.466, 0.906, 18.157], [10.189, 8.066, 19.522], [0.715, 5.408, 12.672], [1.343, 4.494, 16.371], [6.567, 2.4, 21.725], [3.457, 1.777, 15.977], [1.312, 2.348, 23.668], [10.402, 4.204, 18.376], [3.068, 3.644, 23.307], [1.254, 8.985, 20.371], [6.569, 3.65, 23.311], [2.901, 4.6, 18.663], [4.822, 10.042, 23.727], [1.292, 5.773, 17.943], [10.066, 7.643, 21.71], [2.867, 8.192, 19.627], [8.343, 1.261, 20.014], [1.314, 2.018, 19.92], [8.451, 0.203, 17.997], [3.176, 2.823, 19.67], [6.572, 10.37, 21.914], [8.325, 10.048, 23.725], [6.529, 2.511, 19.541], [3.072, 5.114, 21.915], [5.076, 5.333, 16.102], [6.642, 7.8, 19.645], [10.068, 10.37, 21.904], [3.696, 10.385, 16.468], [3.067, 2.393, 21.719], [1.609, 7.908, 17.932], [4.822, 0.985, 22.205], [10.072, 8.897, 23.293], [1.32, 0.982, 22.192], [10.061, 2.397, 21.714], [3.769, 2.027, 17.968], [8.19, 3.834, 19.719], [8.378, 6.548, 20.073], [8.32, 2.355, 23.677], [4.822, 6.233, 22.204], [8.176, 9.014, 19.2], [3.073, 8.896, 23.297], [6.582, 7.648, 21.719], [3.075, 7.642, 21.715], [3.074, 10.366, 21.907], [4.816, 4.794, 23.735], [2.482, 2.573, 14.404], [2.845, 10.082, 18.794], [1.321, 7.6, 23.663], [4.759, 1.25, 20.081], [1.501, 9.874, 17.134], [8.369, 5.28, 18.265], [8.332, 7.604, 23.676], [6.571, 5.121, 21.922], [9.498, 1.95, 17.754], [8.32, 0.989, 22.199], [1.321, 6.228, 22.197], [4.88, 5.316, 18.469], [4.815, 2.351, 23.681], [1.327, 6.443, 19.97], [4.827, 7.601, 23.674], [8.321, 4.799, 23.732], [10.071, 5.115, 21.911], [4.79, 6.591, 20.053], [6.577, 8.898, 23.303], [10.067, 3.644, 23.303], [1.323, 10.042, 23.718], [6.283, 3.95, 15.96], [10.014, 2.964, 14.988], [0.09, 7.93, 12.531], [3.894, 6.95, 17.474], [6.663, 6.468, 18.155], [6.438, 3.906, 17.917], [5.308, 2.49, 15.948], [0.316, 2.999, 16.572], [6.445, 1.988, 12.885], [8.194, 8.526, 14.168], [9.51, 9.779, 14.642], [4.57, 0.177, 18.394], [4.985, 3.839, 19.948], [0.587, 9.362, 15.432], [5.901, 8.372, 12.438], [6.604, 0.29, 13.596], [8.539, 10.406, 16.035], [2.511, 5.972, 13.223], [8.746, 5.79, 12.99], [9.875, 6.652, 17.958], [5.419, 7.957, 15.301], [8.717, 4.161, 14.126], [6.479, 8.967, 14.048], [3.083, 6.657, 14.95]]}, "structure_after_r2SCAN": {"cell_angstrom": [10.5, 10.5, 29.0], "elements": "Si O Si O O O O O O Si O O O O Si Si O Si O Si O O O O Si O Si Si O O Si O O Si Si Si O O O Si O Si O O O Si Si Si Si O O O O O O O O O O O Si Si O O Si O O Si O O O O O O O Hf Hf O O Hf O O O Hf O O Hf O Hf O O Hf O Hf O O Hf Hf O O Hf O O Hf O O O O Hf Hf Hf O O O O O Hf O Hf O O O O O O O O Hf Hf O O O Hf Hf Hf O O O O O O Hf Hf O Ti O O O O O O Ti Ti O Ti Ti O O O O O Sn O O O Sn Ti O", "tags": "000101000011010100011110011110011111011001010010000110010001110111100011112121111121212121212111112212112121222211122122222112111221221212221222111111111111111111111111", "positions_angstrom": [[9.522, 5.212, 6.487], [1.116, 10.161, 7.697], [8.882, 2.516, 6.48], [10.348, 10.352, 18.015], [2.77, 6.05, 5.654], [8.729, 1.002, 10.684], [8.828, 3.955, 5.703], [6.67, 3.954, 9.053], [2.35, 8.626, 5.772], [1.227, 9.735, 6.108], [6.623, 9.959, 10.332], [9.838, 6.576, 10.444], [7.623, 1.512, 6.213], [4.578, 8.312, 10.109], [9.323, 7.994, 6.427], [3.224, 4.432, 9.251], [2.025, 3.406, 5.392], [4.542, 7.228, 8.938], [2.175, 1.933, 7.443], [4.285, 7.144, 15.673], [9.749, 0.498, 13.077], [0.56, 1.826, 9.349], [3.573, 4.517, 12.306], [5.944, 7.46, 8.119], [6.15, 8.318, 6.739], [4.582, 2.27, 13.488], [10.042, 6.5, 12.066], [10.086, 7.913, 9.534], [2.801, 0.43, 9.618], [8.635, 5.38, 7.854], [1.447, 2.0, 5.985], [4.392, 10.418, 11.618], [6.075, 2.265, 11.049], [5.401, 9.262, 11.102], [0.373, 3.23, 10.177], [2.941, 0.486, 11.229], [1.71, 0.561, 5.265], [4.198, 3.165, 9.526], [1.526, 1.947, 16.398], [3.375, 7.465, 6.223], [9.518, 6.581, 5.644], [9.411, 1.649, 12.02], [7.717, 8.217, 6.319], [4.097, 5.788, 9.61], [3.365, 7.484, 7.848], [2.111, 4.739, 6.368], [1.437, 8.519, 11.583], [8.258, 4.146, 8.83], [6.875, 0.624, 7.379], [3.033, 4.495, 7.664], [9.944, 7.774, 7.933], [8.293, 2.663, 12.663], [0.164, 2.622, 11.683], [5.924, 9.937, 6.831], [8.842, 2.826, 8.078], [9.012, 8.958, 10.112], [4.935, 7.755, 5.768], [0.576, 4.932, 6.867], [10.242, 9.147, 5.738], [2.759, 2.006, 11.712], [8.128, 10.254, 9.848], [5.732, 2.68, 9.508], [5.98, 1.523, 8.371], [1.059, 8.427, 9.995], [3.267, 3.017, 12.856], [9.431, 4.042, 10.01], [2.663, 7.528, 11.907], [1.67, 0.915, 8.595], [10.326, 1.927, 6.108], [8.086, 10.448, 8.224], [1.729, 4.165, 9.942], [1.806, 10.054, 11.914], [5.116, 9.511, 18.817], [8.149, 5.006, 15.862], [1.322, 5.296, 23.41], [9.929, 3.118, 19.309], [8.327, 6.741, 21.88], [6.682, 3.954, 13.877], [6.484, 1.359, 17.887], [10.227, 8.547, 19.199], [0.673, 5.446, 12.617], [1.277, 5.008, 16.017], [6.57, 2.905, 21.404], [3.568, 2.187, 15.608], [1.315, 2.852, 23.348], [10.457, 4.66, 18.086], [3.071, 4.148, 22.987], [1.273, 9.463, 20.072], [6.572, 4.155, 22.991], [2.87, 4.983, 18.364], [4.825, 10.546, 23.407], [1.335, 6.25, 17.627], [10.069, 8.148, 21.389], [2.878, 8.663, 19.329], [8.356, 1.742, 19.704], [1.32, 2.411, 19.619], [8.459, 0.668, 17.742], [3.169, 3.213, 19.328], [6.575, 10.875, 21.594], [8.328, 10.553, 23.405], [6.538, 2.97, 19.254], [3.075, 5.619, 21.595], [5.006, 5.655, 15.88], [6.648, 8.249, 19.317], [10.072, 10.874, 21.583], [3.761, 10.816, 16.162], [3.07, 2.898, 21.399], [1.567, 8.416, 17.674], [4.825, 1.489, 21.885], [10.075, 9.402, 22.973], [1.323, 1.486, 21.872], [10.064, 2.902, 21.393], [3.812, 2.474, 17.607], [8.221, 4.3, 19.42], [8.372, 7.006, 19.748], [8.323, 2.86, 23.356], [4.825, 6.737, 21.884], [8.178, 9.465, 18.881], [3.076, 9.4, 22.977], [6.585, 8.153, 21.398], [3.079, 8.146, 21.394], [3.077, 10.871, 21.586], [4.819, 5.298, 23.415], [2.396, 3.144, 14.196], [2.881, 10.553, 18.497], [1.324, 8.105, 23.342], [4.764, 1.706, 19.755], [1.5, 10.383, 16.902], [8.385, 5.75, 17.992], [8.335, 8.109, 23.355], [6.574, 5.626, 21.601], [9.537, 2.398, 17.443], [8.323, 1.493, 21.878], [1.324, 6.732, 21.876], [4.858, 5.72, 18.228], [4.818, 2.855, 23.361], [1.353, 6.92, 19.657], [4.83, 8.106, 23.353], [8.324, 5.303, 23.412], [10.074, 5.619, 21.591], [4.789, 7.066, 19.742], [6.58, 9.403, 22.983], [10.07, 4.149, 22.983], [1.326, 10.546, 23.398], [6.292, 4.325, 15.743], [10.011, 3.255, 14.731], [0.131, 8.001, 12.461], [3.711, 7.252, 17.213], [6.643, 6.902, 17.84], [6.448, 4.358, 17.679], [5.47, 2.801, 15.778], [0.37, 3.433, 16.273], [6.366, 2.165, 12.861], [8.163, 8.652, 14.161], [9.473, 9.954, 14.539], [4.61, 0.628, 18.039], [4.956, 4.275, 19.673], [0.593, 9.679, 15.267], [5.95, 8.452, 12.389], [6.592, 0.481, 13.503], [8.482, 10.754, 15.805], [2.506, 5.97, 13.062], [8.7, 5.981, 12.797], [9.89, 7.099, 17.646], [5.328, 8.28, 15.189], [8.652, 4.371, 13.906], [6.479, 9.153, 13.966], [3.043, 6.915, 14.667]]}, "run_times": ["melt and quench of 2 cells with the learned potential PET-MAD, 64 runs (168 atoms): 2,200 to 5,316 s each on 4 vCPUs (AMD EPYC, Intel Xeon).", "r²SCAN relaxation, 128 runs (168 atoms): 105 to 1,274 s each on 16 vCPUs (AMD EPYC, Intel Xeon).", "HSE06 single point, 4 runs (168 atoms): 670 to 1,073 s each on 16 vCPUs (AMD EPYC, Intel Xeon)."]}